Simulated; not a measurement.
{"formula": "MgMoO4", "space_group": "P2/c", "property": "point defect", "of": {"defect": "N on O's site", "site": ["O", "4g", 0.2438, 0.1217, 0.5975]}, "method": {"name": "HSE06 supercell at one k-point, with the atoms held where r²SCAN left them after a search in PBEsol, and corrected for its size", "program": "VASP 6.6.1, with our DFT code for the band gap and the permittivities, and pydefect 0.10.1 for the correction", "known_error": "Only two deep acceptors' levels were checked, which were 0.06 and 0.13 eV deeper than measured."}, "notes": ["VASP then ran HSE06 on six of the defect's structures and on the perfect cell, with the atoms held. Those are the states that were stable in r²SCAN or might become so, and the hybrid hasn't tested any other charge. The valence-band top is the perfect cell's highest level, moved by r²SCAN's step from its k-point to the true top, and the gap of 3.9 eV is HSE06's by our DFT code.", "Only the nearest neighbours are listed, so longer bonds may be left out.", "In such a compound of Mo, HSE06's gap may be too wide as well as too narrow, and the levels' depths err with it.", "The remaining notes are on the crystal's structure and ground state.", "The gap in r²SCAN is typically 20 to 30% too narrow, by our tests."], "caution": "Some of these results are doubtful; see the notes after them.", "values": {"host_band_gap_eV": 3.95, "stable_charges": [3, 2, -1], "further_charges_may_be_stable": true, "transition_levels": [{"charges": "+3/+2", "above_valence_band_eV": 1.39, "below_conduction_band_eV": 2.56}, {"charges": "+2/-1", "above_valence_band_eV": 1.82, "below_conduction_band_eV": 2.12}]}, "structure": {"cell": {"a": 4.691, "b": 5.701, "c": 4.884, "beta": 89.98}, "sites": [["Mg", "2e", 0, 0.177, 0.25], ["Mo", "2f", 0.5, 0.6895, 0.25], ["O", "4g", 0.2438, 0.1217, 0.5975], ["O", "4g", 0.2836, 0.3931, 0.0591]], "relaxed_in": "r²SCAN", "starting_structure": "a calculated one from the Materials Cloud three-dimensional crystals database, as copied in the data set Massive Atomic Diversity"}, "ground_state": {"method": "r²SCAN", "program": "our DFT code", "energy_above_hull_meV_per_atom": 6, "magnetic_order": "none"}, "notes_on_the_results": {"notes": ["Charges from +3 to −1 were calculated, in a supercell of 96 atoms whose images lie 11.0 Å apart. There, at one mean-value k-point, away from Γ, VASP relaxed 17 defect structures with PBEsol, and then, with r²SCAN, the best at each charge that the defect held. A relaxation stops, often at its first step in the second functional, once it is predicted to gain under 4 meV more in the first or 8 meV in the second, and that gain is counted. One that runs out of steps may have up to 50 meV left. The size correction (after Kumagai and Oba) uses a static permittivity of 11.3 to 19.8 by axis. Of two sites it is on the one that is lowest at a charge of −1, by 0.14 eV in PBEsol. Its other charges were started only there, and on another site its levels may differ.", "As the Fermi level rises through the gap, the defect's charge goes from +3 to +2, then −1. (+3/+2) lies 1.39 eV above the valence-band top and 2.56 eV below the conduction-band bottom. (+2/−1) lies 1.82 eV above the valence-band top and 2.12 eV below the conduction-band bottom. It takes more than one electron at once (negative U), and there the charge +1 lies 0.04 eV higher and 0 lies 0.26 eV higher.", "Counting from the valence-band top, the study from r²SCAN's energies, in the same gap, has (+3/+2) at 1.32 eV; (+2/−1) at 1.80 eV.", "At a charge of −1, it has 1 Mo at 1.70 Å and 1 Mg at 2.10 Å, where O had 1 Mo at 1.78 Å and 1 Mg at 2.07 Å. At a charge of +2, with one unpaired electron and 58% of the atoms' spin on one N, it has 1 O at 1.34 Å and 1 Mg at 2.20 Å, where O had 1 Mo at 1.78 Å and 1 Mg at 2.07 Å (of which 1 Mo is now 2.12 Å away), and lies 0.7 Å off the site, and one O atom has moved 0.8 Å towards the defect's site. At a charge of +3, it has 1 O at 1.25 Å and 1 Mg at 2.18 Å, where O had 1 Mo at 1.78 Å and 1 Mg at 2.07 Å (of which 1 Mo is now 2.20 Å away), and lies 0.8 Å off the site, and one O atom has moved 1.1 Å towards the defect's site.", "At a charge of +3, HSE06 leaves a force of 2.0 eV/Å, net of any in the perfect cell, on an atom, so that state might gain up to some tenths of an eV by relaxing.", "The remaining notes are on the crystal's structure and ground state.", "The crystal lies 6 meV per atom above another structure of this formula, a measured one (COD 2300504) in space group C2/m."]}, "run_times": {"this_property": ["Our DFT code, r²SCAN single point (12 atoms, 72 k-points): 7 s on 4 vCPUs (AMD EPYC).", "Our DFT code, HSE06 single point with band energies (12 atoms, 72 k-points, bands at 5 k-points): 58 s on 16 vCPUs (AMD EPYC).", "Our DFT code, r²SCAN single point with band energies (12 atoms, 160 k-points, bands at 4 k-points): 10 s on 4 vCPUs (AMD EPYC).", "Our DFT code, r²SCAN DFPT Γ-point phonons, permittivity and Born charges with their ground state (12 atoms, 108 k-points, further k-points of its own for the field's response): 21 s on 16 vCPUs (Intel Xeon).", "pydefect, finite-size charge corrections, 27 runs: 2 to 4 s each on 4 vCPUs, summing to 68 s.", "Its runs, timed or not, include those on the perfect crystal, and the semilocal search for the defect's structures."]}}